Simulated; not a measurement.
{"formula": "ScCrF6", "space_group": "Fm-3m", "property": "surface energy and band edges", "of": {"face": "(1 0 0)", "termination": "F, with ScCrF4 at 1.91 Å beneath it as cut"}, "method": {"name": "r²SCAN+U (U = 1 eV on Cr) on a slab, with HSE06 for the band edges that are marked so", "program": "dft", "known_error": "Magnets with a gap are untested, and on ten faces of other crystals ionisation energies were on average 0.8 eV too low in r²SCAN and 0.4 eV off in HSE06, and up to 1.7 and 1.1 too low. No slab in those tests had a U."}, "notes": ["The slab was started in the crystal's magnetic order, and no other was tried at the face.", "The band edges are the crystal's own, and leave out the face's states in the gap.", "The moments are sizes, for each element's outermost atoms, however deep those lie. Each is within a sphere whose radius is about 0.4 of its atom's shortest bond, so a change in that bond at the face changes the value by that alone.", "The cut parts a slightly buckled plane of atoms, and a face that ends in the whole plane can have very different values.", "The cut breaks 6.5 Sc–F (2.01 Å) bonds per nm², for the two new faces together.", "With a U, the d or f electrons at a face may have several states, and no other was sought.", "The slab is bare and stoichiometric. A learned potential (PET-OMat) chose its cut and starting positions, from which r²SCAN+U relaxed it, with its middle held. A reconstruction may have been missed.", "The remaining notes are on the crystal's structure and ground state.", "In our tests on five chlorides and bromides, the gap in r²SCAN with a U was up to 1.5 eV too narrow. We have tested no fluoride, whose gap may be several eV too narrow.", "r²SCAN+U can choose the wrong magnetic order, or give one to a crystal that really has none."], "caution": "The crystal's structure or ground state is in some doubt; see the notes after the results.", "values": {"surface_energy_J_per_m2": 0.74, "ionisation_energy_eV": 8.91, "electron_affinity_eV": 5.15, "ionisation_energy_hse06_eV": 10.15, "electron_affinity_hse06_eV": 4.61, "gap_at_face_eV": 2.84, "filled_surface_states_above_valence_top_eV": 0.92, "tensile_surface_stress_averaged_over_directions_N_per_m": 0.6, "outer_atoms_move_out_from_slab_middle_A": {"F": 0.01}, "moment_within_spheres_of_topmost_atoms_μB": {"Cr": 2.26}, "their_moment_within_spheres_in_the_crystal_μB": {"Cr": 2.4}}, "structure": {"cell": {"a": 7.832}, "sites": [["Sc", "4a", 0, 0, 0], ["Cr", "4b", 0.5, 0.5, 0.5], ["F", "24e", 0.2567, 0, 0]], "relaxed_in": "r²SCAN+U (U = 1 eV on Cr)", "starting_structure": "a calculated one, made by putting other elements into a structure from the Materials Project or the Crystallography Open Database and relaxing it with the learned potential PET-OMat", "slab": {"atoms": 48, "thickness_A": 23.5, "surface_cell": {"a": 5.54, "b": 5.54, "gamma": 90.0}}}, "ground_state": {"method": "r²SCAN+U", "program": "dft", "energy_above_hull_meV_per_atom": 7, "magnetic_order": "antiferromagnetic"}, "notes_on_the_results": {"notes": ["Another cut of this face gives 0.85 J/m².", "The remaining notes are on the crystal's structure and ground state.", "The crystal lies 7 meV per atom above another structure of this formula, one from our own calculations in space group R-3."]}, "run_times": {"this_property": ["The learned potential PET-OMat, first guess at the structure, which DFT may not use (16 atoms): 9 s on 4 vCPUs (AMD EPYC).", "The learned potential PET-OMat, screening and relaxations of candidate slabs, 3 runs (at most 96 atoms): from 2.2 min (1 face) to 9.0 min (8 faces) on 16 vCPUs, summing to 19 min.", "r²SCAN+U relaxation in a fixed cell, 8 runs (spin-polarised, cell with vacuum): from 17 s (32 atoms, 9 k-points, 4 steps) to 5.1 min (160 atoms, 4 k-points, 6 steps) on 16 vCPUs, summing to 12 min.", "r²SCAN+U single point, 6 runs (spin-polarised): from 13 s (16 atoms, 4×4×4 k-mesh) to 48 s (32 atoms, 16 k-points, cell with vacuum) on 4 vCPUs, summing to 3.1 min.", "r²SCAN+U single point, 9 runs (spin-polarised): from 8 s (32 atoms, 36 k-points) to 4.3 min (160 atoms, 6 k-points, cell with vacuum) on 16 vCPUs (AMD EPYC), summing to 9.7 min.", "r²SCAN+U single point with band energies, 4 runs (spin-polarised, cell with vacuum): from 49 s (48 atoms, 16 k-points, bands at 17 k-points) to 10 min (160 atoms, 6 k-points, bands at 14 k-points) on 16 vCPUs (AMD EPYC), summing to 13 min.", "r²SCAN+U single point with band energies (16 atoms, 32 k-points, bands at 1 k-point, spin-polarised): 9 s on 4 vCPUs (AMD EPYC).", "HSE06 single point with band energies (16 atoms, 32 k-points, bands at 1 k-point, spin-polarised): 22 s on 16 vCPUs (AMD EPYC).", "HSE06 single point, 4 runs (spin-polarised, cell with vacuum): from 56 s (32 atoms, 9 k-points) to 10 min (96 atoms, 4 k-points) on 16 vCPUs, summing to 15 min.", "Together these used 19 vCPU-hours.", "These runs were for 4 cuts of its faces together."]}}